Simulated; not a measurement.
{"formula": "Ti6MoNi5", "space_group": "Immm", "property": "Bader charges", "method": {"name": "r²SCAN, with Bader's analysis of the density", "program": "our DFT code", "known_error": "In our tests on over 100 crystals, our DFT code's and VASP's mean charges of an element differed by 0.01 e in the median, and by about 0.3 e at most, in perchlorates, where our DFT code's match a calculation with all the electrons."}, "notes": ["Sites are numbered by element in the order of the structure's list, and are given only where an element's atoms differ by 0.05 e or more.", "A Bader charge is not an oxidation state: in a salt it's usually smaller, and in an alloy it also counts how the atoms share the space.", "Our own script averages the atoms' charges, and gives any maximum of the density on a bond between two like atoms of a non-metal or metalloid to those atoms.", "Electrons between the atoms, as in an electride, count as an atom's unless the density has a maximum there."], "caution": "The crystal's structure or ground state is in some doubt; see the notes after the results.", "values": {"mean_charges_e": {"Ti": 1.29, "Mo": -1.19, "Ni": -1.31}, "charges_of_unlike_sites_e": {"Ti1": 1.25, "Ti2": 1.31, "Ni1": -1.35, "Ni2": -1.24, "Ni3": -1.36}, "mean_basin_volumes_Å3": {"Ti": 10.2, "Mo": 20.0, "Ni": 16.8}}, "structure": {"cell": {"a": 4.288, "b": 5.996, "c": 12.839}, "sites": [["Ti", "4g", 0, 0.2552, 0], ["Ti", "8l", 0, 0.2471, 0.3328], ["Mo", "2b", 0, 0.5, 0.5], ["Ni", "2c", 0.5, 0.5, 0], ["Ni", "4i", 0, 0, 0.1661], ["Ni", "4j", 0.5, 0, 0.3243]], "relaxed_in": "r²SCAN", "starting_structure": "a calculated one from the Alexandria database"}, "ground_state": {"method": "r²SCAN", "program": "our DFT code", "energy_above_hull_meV_per_atom": 45, "magnetic_order": "antiferromagnetic", "kind_of_order_is_decided_in_this_method": false}, "notes_on_the_results": {"notes": ["The remaining notes are on the crystal's structure and ground state.", "The magnetic order is undecided, since the lowest states are too close to rank with confidence. DFT often gives a metal weak moments that the real one lacks, so this one's may not be real."]}, "run_times": {"this_property": ["Our DFT code, r²SCAN single point with Bader charges (24 atoms, 288 k-points, spin-polarised): 2.1 min on 16 vCPUs (AMD EPYC)."]}}